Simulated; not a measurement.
{"formula": "Na3Ce2NpN6", "space_group": "C2/m", "property": "relaxed structure and formation energy", "method": {"name": "r²SCAN", "program": "dft", "known_error": "On compounds of Pa to Cm in our tests, with or without rVV10, it missed over 50 measured formation enthalpies by 0.07 to 0.08 eV per atom and 147 volumes by 2.2% on average."}, "notes": ["A learned potential took the relaxation's first steps, and DFT finished it. No distortion of lower symmetry was looked for, except any that an order of spins or orbitals brings, so the crystal may be unstable against one.", "The values with spin–orbit coupling rest on a further run, with no atom moved. All the others leave it out. With Pa to Cm we haven't tested the coupling's effect on the formation energy against measurement, and it can differ much between functionals and between programs.", "The hull is built from a list of measured and predicted phases of these elements, in the same method. Most of those were relaxed by a learned potential and then loosely by DFT, which in a few left the potential's cell as it was.", "In our tests the cohesive energies of Th to Cm missed by up to 1 eV per atom.", "A label such as Na1 counts that element's sites, in the structure's order.", "The formation energy is relative to bcc Na, fcc Ce, α-Np and N₂ molecules.", "Our list of phases has no other structure of this formula, so none was compared.", "Neptunium has no stable isotope, so this crystal is radioactive.", "With spin–orbit coupling a gap in r²SCAN is usually too narrow, so it needn't be nearer the real one than the gap without."], "values": {"formation_energy_eV_per_atom": -1.061, "energy_above_hull_meV_per_atom": 17, "cohesive_energy_eV_per_atom": 4.75, "band_gap_eV": 1.04, "gap_is_direct": true, "least_direct_gap_eV": 1.04, "density_g_per_cm3": 6.14, "volume_Å3_per_atom": 15.1, "magnetic_order": "none", "formation_energy_with_spin_orbit_eV_per_atom": -1.091, "band_gap_with_spin_orbit_eV": 0.81, "least_direct_gap_with_spin_orbit_eV": 0.81, "dimensions_of_bonding": 3, "is_polar": false, "nearest_neighbours_Å": {"Np–N": 2.12, "Ce–N": 2.37, "Na–N": 2.58}, "neighbours": {"Na1": "6 N (4 at 2.63 and 2 at 2.83 Å) [NaN₆ octahedron, angles 76 to 104°]", "Na2": "6 N (2 at 2.58, 2 at 2.61 and 2 at 2.90 Å) [NaN₆ octahedron, uneven bonds, angles 77 to 102°]", "Ce": "6 N (2 at 2.37 and 4 at 2.38 Å), 6 Na (4 at 3.46 and 2 at 3.51 Å), 3 Ce (2 at 3.53 and 1 at 3.54 Å) and 3 Np at 3.53 Å [CeN₆ octahedron, angles 72 to 102°]", "Np": "6 N (2 at 2.12 and 4 at 2.13 Å), 6 Na (4 at 3.41 and 2 at 3.46 Å) and 6 Ce at 3.53 Å [NpN₆ octahedron, angles 82 to 98°]", "N1": "1 Np at 2.12 Å, 2 Ce at 2.37 Å and 3 Na (2 at 2.58 and 1 at 2.83 Å)", "N2": "1 Np at 2.13 Å, 2 Ce at 2.38 Å and 3 Na (1 at 2.61, 1 at 2.63 and 1 at 2.90 Å)"}, "shortest_distances_of_other_pairs_Å": {"Na–Na": 3.35}, "lowest_mixture_of_other_formulas": [{"formula": "Na2CeNpN4", "space_group": "P2/m", "share_of_atoms": 0.667, "formation_energy_eV_per_atom": -1.109, "structure_is_from": "Alexandria"}, {"formula": "NaCe2N3", "space_group": "Immm", "share_of_atoms": 0.25, "formation_energy_eV_per_atom": -1.317, "structure_is_from": "our own calculations"}, {"formula": "NaN2", "space_group": "P4/mmm", "share_of_atoms": 0.062, "formation_energy_eV_per_atom": -0.142, "structure_is_from": "OQMD"}, {"formula": "Na", "share_of_atoms": 0.021}], "energy_above_that_mixture_meV_per_atom": 17}, "structure": {"cell": {"a": 6.109, "b": 10.603, "c": 5.95, "beta": 109.89}, "sites": [["Na", "2a", 0, 0, 0], ["Na", "4g", 0, 0.3422, 0], ["Ce", "4h", 0, 0.167, 0.5], ["Np", "2d", 0, 0.5, 0.5], ["N", "4i", 0.2569, 0, 0.6842], ["N", "8j", 0.2133, 0.3483, 0.6877]], "relaxed_in": "r²SCAN", "before_relaxation": {"source": "a calculated one from the Alexandria database", "space_group": "C2/m", "cell": {"a": 6.139, "b": 10.652, "c": 6.004, "beta": 109.83}, "sites": [["Na", "2a", 0, 0, 0], ["Na", "4g", 0, 0.3416, 0], ["Ce", "4h", 0, 0.167, 0.5], ["Np", "2d", 0, 0.5, 0.5], ["N", "4i", 0.2561, 0, 0.6825], ["N", "8j", 0.2131, 0.3479, 0.6857]]}}, "notes_on_the_results": {"notes": ["Through its 6 N, each Na shares edges with 6 Na, 4 Ce and 2 Np, and corners with 4 Ce and 2 Np. Through its 6 N, Ce shares edges with 6 Na, 3 Ce and 3 Np, and corners with 6 Na. Through its 6 N, Np shares edges with 6 Na and 6 Ce, and corners with 6 Na.", "The relaxed crystal is itself among the listed phases, one from Alexandria.", "No moments survive from a start with parallel spins.", "The band gap is direct, at the zone-boundary point k = (0, 0, 0.5). The valence bands are as high at Γ, to within 0.01 eV. Here k is in the reciprocal axes of the conventional cell.", "At its size, the gap in r²SCAN is typically 20 to 40% too narrow, by our tests, and can be under half the real one."]}, "run_times": {"relaxation_and_ground_state": ["The learned potential PET-OMat, first guess at the structure, which DFT may not use (12 atoms): 8 s on 4 vCPUs (AMD EPYC).", "r²SCAN single point, 3 runs (12 atoms): from 16 s (36 k-points) to 34 s (252 k-points) on 4 vCPUs (AMD EPYC), summing to 84 s.", "r²SCAN single point (12 atoms, 60 k-points, spin-polarised): 29 s on 16 vCPUs (AMD EPYC).", "r²SCAN relaxation (12 atoms, 60 k-points, 7 steps): 93 s on 4 vCPUs (AMD EPYC).", "r²SCAN single point with band energies (12 atoms, 60 k-points, bands at 95 k-points): 6 s on 16 vCPUs (AMD EPYC).", "r²SCAN single point with band energies (12 atoms, 60 k-points, bands at 24 k-points): 40 s on 4 vCPUs (Intel Xeon).", "r²SCAN+SOC single point with band energies, 2 runs (12 atoms, 36 k-points): 32 s (bands at 8 k-points) and 3.2 min (with a search for the band edges over many further k-points) on 16 vCPUs.", "Together these used 85 vCPU-minutes."]}}